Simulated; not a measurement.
{"formula": "BaCoO3", "space_group": "C2", "property": "refractive index and optical absorption", "method": {"name": "r²SCAN+U by independent particles, moved to HSE06's gap, without excitons, local fields, phonons or spin–orbit coupling", "program": "dft", "known_error": "We have no test on magnets, and in our tests on 54 other crystals with direct gaps over 1.2 eV, it missed the refractive index measured below the gap by 3% on average."}, "notes": ["The onsets share the error of HSE06's gap. In our tests on 44 magnetic insulators of 3d metals, HSE06 missed the measured gap, mostly an edge of absorption, by 0.7 eV on average, and was usually too wide.", "Coordinates of k are in the reciprocal axes of the conventional cell.", "The remaining notes are on the crystal's structure and ground state.", "In our tests on oxides, the gap in r²SCAN with a U missed measured ones by 0.5 eV on average, and was about as often too wide as too narrow.", "r²SCAN+U can choose the wrong magnetic order, or give one to a crystal that really has none.", "With a U, an order of the d orbitals can distort a crystal far more than it really does."], "caution": "Some of these results are doubtful; see the notes after them.", "values": {"refractive_index_at_long_wavelengths": 2.58, "electronic_permittivity": 6.67, "refractive_index_at_589_nm": 3.05, "refractive_index_at_589_nm_by_polarisation": {"along b": 3.0, "at 6° from a": 3.01, "nearly perpendicular to the ab plane": 3.14}, "birefringence_at_long_wavelengths": 0.188, "birefringence_at_589_nm": 0.145, "abbe_number": null, "onset_of_direct_absorption_at_1_per_μm_eV": 2.33, "onset_above_band_gap_eV": 0.29, "onset_of_direct_absorption_at_10_per_μm_eV": 2.44, "direct_absorption_at_589_nm_per_μm": 0, "efficiency_of_an_ideal_solar_cell_0.5_μm_thick_by_direct_absorption_percent": 14.0}, "structure": {"cell": {"a": 9.742, "b": 5.661, "c": 7.618, "beta": 114.44}, "sites": [["Ba", "2a", 0, 0, 0], ["Ba", "4c", 0.2207, 0.0027, 0.663], ["Co", "2b", 0, 0.5053, 0.5], ["Co", "4c", 0.1179, 0.5072, 0.8544], ["O", "2a", 0, 0.4899, 0], ["O", "4c", 0.0137, 0.7227, 0.3247], ["O", "4c", 0.0152, 0.2885, 0.3279], ["O", "4c", 0.2051, 0.5025, 0.6789], ["O", "4c", 0.2492, 0.2304, 0.9942]], "relaxed_in": "r²SCAN+U (U = 2.3 eV on Co)", "starting_structure": "a calculated one from the Open Quantum Materials Database"}, "ground_state": {"method": "r²SCAN+U", "program": "dft", "energy_above_hull_meV_per_atom": 46, "magnetic_order": "ferrimagnetic"}, "notes_on_the_results": {"notes": ["Those differ slightly, which adds to the error of any difference between the runs, and can by itself fail a check.", "Every transition is moved up by 1.11 eV, which makes the least direct gap 2.22 eV, as in HSE06. The band gap in HSE06 is 2.03 eV, and without a phonon or the flip of a spin nothing is absorbed between the two.", "The transition across r²SCAN+U's least direct gap, at a point near k = (0.2, 0, 0.39), is forbidden or nearly so: its Kane energy 2|p|²/m is under 0.01 eV. No transition at that point up to 3.0 eV higher has a mean Kane energy of 1 eV.", "The polarisations' onsets lie close together: their spread, from where one reaches 1 per μm to where all do, is 0.07 eV.", "Up to 9 eV, the mean ε₂, smoothed by 0.1 eV, has peaks of 6.4 at 3.1 eV, 6.8 at 4.0 eV and 5.0 at 5.3 eV.", "The mean index rises by 0.6274 from 656 to 486 nm, for an Abbe number of 3.3, which doesn't count, since the crystal absorbs at or near those wavelengths.", "Sunlight (AM1.5G) offers 13.8 mA/cm² above the band gap of 2.03 eV, of which a film 500 nm thick on a mirror, with no reflection at its front, absorbs 8.8 by direct transitions. With only the radiative loss of a perfect absorber with that gap, a film's efficiency would be 14.0%. That is as uncertain as the absorption near the edge.", "The shift exceeds the gap that it corrects, so the strength of the absorption near the edge is uncertain. Where that absorption is strong, the index is uncertain too, even at long wavelengths. In a magnet one shift for all transitions is crude, and those within an ion's own shell, which colour many such crystals, are missing.", "The remaining notes are on the crystal's structure and ground state.", "The crystal's relaxation began in space group R-3m with 15 atoms in the primitive cell, and didn't keep that symmetry.", "The crystal lies 46 meV per atom above another structure of this formula, one from the Materials Project in space group P6_3/mmc."]}, "run_times": {"this_property": ["HSE06 single point with band energies (15 atoms, 45 k-points, bands at 8 k-points, spin-polarised): 12 min on 16 vCPUs (Intel Xeon).", "PBEsol+U single point, 2 runs (15 atoms, 15 k-points, spin-polarised): 6 to 9 s each on 4 vCPUs (Intel Xeon).", "PBEsol+U search for the lowest filling of the orbitals (15 atoms, 15 k-points, spin-polarised, light settings): 4.2 min on 4 vCPUs (Intel Xeon).", "HSE06 single point with band energies (15 atoms, 45 k-points, bands at 8 k-points, spin-polarised): 85 s on 16 vCPUs (Intel Xeon).", "r²SCAN+U single point with independent-particle optics (15 atoms, 192 k-points, 48-point k-mesh for the optics, 141 bands, k·p interpolation between the k-points, spin-polarised): 33 s on 16 vCPUs (AMD EPYC).", "r²SCAN+U single point with independent-particle optics (15 atoms, 192 k-points, 1 k-point for the optics, 50 empty bands, spin-polarised): 1.9 min on 16 vCPUs (Intel Xeon).", "Together these used 4.4 vCPU-hours."]}}